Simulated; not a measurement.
{"formula": "ScZrTiAl", "space_group": "P4/nmm", "property": "magnetic ground state among collinear orders", "method": {"name": "r²SCAN", "program": "dft", "known_error": "On metals with no moment on V to Ni or in an f shell in our tests, it told rightly whether a magnet has a net moment or is an antiferromagnet in 4 of 7, gave moments to 7 of 18 that have no magnetic order, and made weak magnets' moments several times too large. Its competing phases and elements may have used any of our builds. Put on one zero, their energies agreed within 0.13 meV per atom in nine of ten, but about one magnetic run in fifty ended in another state."}, "values": {"magnetic_order": "none", "kind_of_order_is_decided_in_this_method": true, "net_moment_μB_per_formula_unit": 0.0}, "structure": {"origin_choice": 2, "cell": {"a": 4.194, "c": 8.943}, "sites": [["Sc", "2a", 0.75, 0.25, 0], ["Zr", "2c", 0.25, 0.25, 0.2653], ["Ti", "2b", 0.75, 0.25, 0.5], ["Al", "2c", 0.25, 0.25, 0.7298]], "relaxed_in": "r²SCAN", "starting_structure": "a calculated one from the Alexandria database"}, "ground_state": {"method": "r²SCAN", "program": "dft", "energy_above_hull_meV_per_atom": 72}, "notes_on_the_results": {"notes": ["No state is clearly lower than this one, of those found from ten collinear starts."]}}